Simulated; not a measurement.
{"formula": "ScMg2Hf", "space_group": "P4mm", "property": "relaxed structure and formation energy", "method": {"name": "r²SCAN", "program": "dft", "known_error": "On alloys and other crystals with few anions or none in our tests, it missed measured formation enthalpies by 0.05 eV per atom and volumes by 1.5% on average. Its competing phases and elements may have used one too. Put on one zero, their energies agreed within 0.13 meV per atom in nine of ten, but about one magnetic run in fifty ended in another state."}, "notes": ["A learned potential took the relaxation's first steps, and DFT finished it. No distortion of lower symmetry was looked for, except any that an order of spins or orbitals brings, so the crystal may be unstable against one.", "The values with spin–orbit coupling rest on a further run, with no atom moved. All the others leave it out.", "The hull is built from a list of measured and predicted phases of these elements, in the same method. Most of those were relaxed by a learned potential and then loosely by DFT, which in a few left the potential's cell as it was.", "In our tests the cohesive energies of 22 transition metals missed by 0.4 eV per atom on average, and a compound carries its elements' errors in proportion.", "The states at the Fermi level are averaged over about 0.1 eV.", "A label such as Mg1 counts that element's sites, in the structure's order.", "The formation energy is relative to hcp Sc (ferromagnetic in r²SCAN, unlike the real metal; the moments lower that metal by about 40 meV per Sc atom), hcp Mg and hcp Hf.", "Our list of phases has no other structure of this formula, so none was compared."], "structure": {"cell": {"a": 3.212, "c": 8.804}, "sites": [["Sc", "1a", 0, 0, 0], ["Mg", "1a", 0, 0, 0.4919], ["Mg", "1b", 0.5, 0.5, 0.7348], ["Hf", "1b", 0.5, 0.5, 0.2384]], "relaxed_in": "r²SCAN", "before_relaxation": {"source": "a calculated one from the Alexandria database", "space_group": "P4mm", "cell": {"a": 3.206, "c": 8.876}, "sites": [["Sc", "1a", 0, 0, 0], ["Mg", "1a", 0, 0, 0.4894], ["Mg", "1b", 0.5, 0.5, 0.736], ["Hf", "1b", 0.5, 0.5, 0.2365]]}}, "values": {"formation_energy_eV_per_atom": -0.033, "energy_above_hull_meV_per_atom": 0, "cohesive_energy_eV_per_atom": 3.49, "band_gap_eV": 0.0, "states_at_fermi_level_per_eV_per_atom": 0.37, "unenhanced_sommerfeld_coefficient_mJ_per_K2_per_mol_of_atoms": 0.87, "density_g_per_cm3": 4.97, "volume_Å3_per_atom": 22.71, "magnetic_order": "none", "formation_energy_with_spin_orbit_eV_per_atom": -0.033, "band_gap_with_spin_orbit_eV": 0.0, "states_at_fermi_level_with_spin_orbit_per_eV_per_atom": 0.38, "dimensions_of_bonding": 3, "is_polar": true, "nearest_neighbours_Å": {"Sc–Hf": 3.09, "Mg–Mg": 3.12}, "neighbours": {"Sc": "4 Hf at 3.09 Å, 4 Sc at 3.21 Å and 4 Mg at 3.26 Å [cuboctahedron]", "Mg1": "8 Mg (4 at 3.12 and 4 at 3.21 Å) and 4 Hf at 3.18 Å [cuboctahedron]", "Mg2": "8 Mg (4 at 3.12 and 4 at 3.21 Å) and 4 Sc at 3.26 Å [cuboctahedron]", "Hf": "4 Sc at 3.09 Å, 4 Mg at 3.18 Å and 4 Hf at 3.21 Å [cuboctahedron]"}, "lowest_mixture_of_other_formulas": [{"formula": "ScMg3", "space_group": "P6_3/mmc", "share_of_atoms": 0.533, "formation_energy_eV_per_atom": -0.033, "structure_is_from": "the Materials Project"}, {"formula": "ScHf15", "space_group": "P-6m2", "share_of_atoms": 0.267, "formation_energy_eV_per_atom": -0.004, "structure_is_by_analogy": true}, {"formula": "ScMg", "space_group": "Pm-3m", "share_of_atoms": 0.2, "formation_energy_eV_per_atom": -0.039, "structure_is_from": "the Materials Project"}], "energy_above_that_mixture_meV_per_atom": -7}, "notes_on_the_results": {"notes": ["The relaxed crystal is itself among the listed phases, one from Alexandria.", "No lower state came from starting with parallel or opposed spins."]}, "run_times": {"relaxation_and_ground_state": ["The learned potential PET-MAD, first guess at the structure, which DFT may not use (4 atoms): 9 s on 4 vCPUs (Intel Xeon).", "r²SCAN single point, 11 runs: from 8 s (4 atoms, 384 k-points, light settings) to 35 s (8 atoms, 196 k-points, spin-polarised, light settings) on 4 vCPUs (AMD EPYC), summing to 3.3 min.", "r²SCAN relaxation (4 atoms, 392 k-points, 6 steps): 15 s on 4 vCPUs (AMD EPYC).", "r²SCAN relaxation (4 atoms, 2,250 k-points, 4 steps): 12 s on 16 vCPUs (AMD EPYC).", "r²SCAN single point with band energies (4 atoms, 486 k-points, bands at 234 k-points): 22 s on 4 vCPUs (AMD EPYC).", "r²SCAN single point with density of states (4 atoms, 1,600 k-points): 18 s on 4 vCPUs (AMD EPYC).", "r²SCAN+SOC single point with density of states (4 atoms, 1,600 k-points): 23 s on 16 vCPUs (AMD EPYC).", "Together these used 27 vCPU-minutes."]}}